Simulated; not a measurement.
{"formula": "Sc16O15", "space_group": "R-3m", "property": "surface energy and work function", "of": {"face": "(0 0 0 1)", "terminations": ["half a plane of Sc, with 4 O at 1.29 Å and 4 Sc at 2.59 Å beneath it as cut", "half a plane of Sc, with 4 O at 1.24 Å beneath it as cut"]}, "method": {"name": "r²SCAN on a slab", "program": "dft", "known_error": "In our r²SCAN tests, work functions were 0.2 eV too low on average and up to 0.7 (37 faces of 16 crystals), and five elements' mean surface energies within 21% of measurement; compounds' are untested."}, "notes": ["The surface stress is rough: in our test on one face of a metal, it went from 0.8 to 1.9 N/m with the mesh and the thickness.", "The cut leaves half of one plane on each side, and a face that ends in a whole plane can have very different values.", "The cut breaks 34.9 Sc–O (2.20 to 2.25 Å) and 11.6 Sc–Sc (3.12 Å) bonds per nm², for the two new faces together.", "The slab's two sides differ, so its energy and stress are their means, and any pair of numbers is in the order of the terminations.", "The slab is bare and stoichiometric. A learned potential (PET-OMat) chose its cut and starting positions, from which r²SCAN relaxed it, with its middle held. A reconstruction may have been missed, and no other thickness was tried."], "caution": "Some of these results are doubtful; see the notes after them.", "values": {"mean_surface_energy_J_per_m2": 1.69, "work_function_eV": [3.88, 3.92], "mean_tensile_surface_stress_averaged_over_directions_N_per_m": 0.9, "outer_atoms_move_out_from_slab_middle_A": [{"Sc": -0.13}, {"Sc": -0.12}]}, "structure": {"cell": {"a": 6.297, "c": 30.786}, "sites": [["Sc", "6c", 0, 0, 0.1256], ["Sc", "6c", 0, 0, 0.3765], ["Sc", "18h", 0.1659, 0.8341, 0.2091], ["Sc", "18h", 0.167, 0.833, 0.9581], ["O", "3a", 0, 0, 0], ["O", "6c", 0, 0, 0.2506], ["O", "9d", 0.5, 0, 0.5], ["O", "9e", 0.5, 0, 0], ["O", "18h", 0.1632, 0.8368, 0.0827]], "relaxed_in": "r²SCAN", "starting_structure": "a calculated one from the Materials Project", "slab": {"atoms": 31, "thickness_A": 10.3, "surface_cell": {"a": 6.3, "b": 6.3, "gamma": 120.0}}}, "ground_state": {"method": "r²SCAN", "program": "dft", "energy_above_hull_meV_per_atom": 86, "magnetic_order": "none"}, "notes_on_the_results": {"notes": ["Those differ slightly, which adds to the error of any difference between the runs, and can by itself fail a check.", "Another cut of this face gives 1.35 J/m², as the mean of its two sides.", "Another cut of this face gives 1.32 J/m²."]}, "run_times": {"this_property": ["The learned potential PET-OMat, first guess at the structure, which DFT may not use (31 atoms): 11 s on 4 vCPUs (AMD EPYC).", "The learned potential PET-OMat, screening and relaxations of candidate slabs, 4 runs: from 49 s (at most 112 atoms, 1 face) to 2.4 min (at most 200 atoms, 7 faces) on 16 vCPUs, summing to 6.5 min.", "r²SCAN relaxation in a fixed cell (93 atoms, 18 k-points, cell with vacuum, 8 steps): 65 s on one H100 GPU.", "r²SCAN single point (93 atoms, 45 k-points, cell with vacuum): 20 s on one H100 GPU.", "r²SCAN single point, 8 runs: from 41 s (31 atoms, 81 k-points, cell with vacuum) to 5.1 min (62 atoms, 45 k-points, cell with vacuum) on 16 vCPUs (Intel Xeon), summing to 19 min.", "r²SCAN single point (31 atoms, 585 k-points): 6.2 min on 4 vCPUs (Intel Xeon 6975P-C).", "r²SCAN relaxation in a fixed cell, 5 runs (cell with vacuum): from 27 s (31 atoms, 36 k-points, 6 steps) to 6.0 min (62 atoms, 24 k-points, 8 steps) on 16 vCPUs, summing to 16 min.", "Together these used 12 vCPU-hours and 85 s of an H100.", "These runs were for 6 cuts of its faces together."]}}